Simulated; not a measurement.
{"property": "formation energy and charge levels of a defect in a 2D semiconductor or insulator", "host": "monolayer MoSe₂ (2H)", "formula": "MoSe2", "defect": "an interstitial of B inside the layer", "symbol": "B_i", "series": ["Interstitials in monolayer MoSe₂, with what is put in changing", "Monolayers with B as an interstitial, with the host changing"], "method": "Plane-wave PAW DFT in our DFT code, on a free-standing monolayer that repeats only in its plane, with no symmetry and no vibrations. r²SCAN+rVV10 made 99 rough relaxations in a cell of 48 sites at one k-point, from different sites, remade bonds, random moves and net spins, and from the lowest neutral shapes among 120 relaxations in the learned potential PET-MAD and in another. r²SCAN+rVV10 relaxed the lowest few at each charge in the main cell of 108 sites at Γ, and HSE06, which has no dispersion here, relaxed the lowest few of those, and each charge's shape at the next. r²SCAN+rVV10 also tried HSE06's lowest. rev-vdW-DF2 relaxed only r²SCAN+rVV10's lowest, or failing that HSE06's. Each of these three functionals has its own lattice, which is held. Forces were brought under 0.025 eV/Å. The charges from −2 to +2 were tried. The screened hybrid is a single point on HSE06's structure. It is r²SCAN with a share of exact exchange that follows the sheet's calculated screening, from 6% at short range to 100% at long range. Spin–orbit coupling is only in the values that name it, which are single points with any moment along the normal. Each listed charge's lowest state in the main cell was tested by our DFT code's search for lower electronic states. A charged cell is corrected to a lone defect by our own form of the dielectric-slab correction (after Komsa and others, Phys. Rev. X 4, 031044), with r²SCAN+rVV10's static polarisabilities and the far atoms' potentials.", "lab_check_and_known_error": "This kind missed its lab check for levels, sites and ionisation energies, and passed it for the type of doping. The levels were measured by tunnelling in Mo and W dichalcogenides on substrates, while these sheets are free, and are themselves uncertain by 0.1 to 0.35 eV. With spin–orbit shifts added, HSE06's one-electron levels missed 21 measured depths by 0.30 eV on average (14% of the gap, against a mark of 10%), mostly by being shallower, and ordered 87% of clearly different pairs rightly. Its charge transition levels missed 12 by 0.29 eV (15%), the screened hybrid's by 0.27 (14%), and both ordered only 55% rightly. HSE06 had the measured type of doping in 24 of 26 cases, and the site, shape or spin in 10 of 14, some of them measured on thicker crystals, and two hosts' ionisation energies missed by 3% on average. Before doubtful measurements were set aside those were 25 of 29, 10 of 15 and, for three hosts, 6%. No formation energy was checked against a measurement. In r²SCAN+rVV10, and mostly in Mo and W dichalcogenides, a cell about twice as large moved formation energies and levels by 0.02 eV on average (under 1% of the mean energy or gap), though a shallow carrier's can move by 0.2. In that functional VASP repeated 49 formation energies to 0.02 eV on average (0.7% of their mean size), and 99 levels to under 0.01 eV (0.3% of the gap). In 59 cases from across this kind, a search with three times the starts found an HSE06 state that was over 0.1 eV lower (4% of a typical gap) at 10 of 195 charges, by up to 0.85 eV, though at none in a Mo or W dichalcogenide.", "definitions": "A defect counts as named while its guests stay near their sites and no other atom leaves its own by most of a bond. Other defects of the same atoms, such as swaps, weren't searched in full. Charge transition levels are thermodynamic, between the lowest shapes and spins found at each charge, and include the weakly screened energy of charging a sheet in vacuum. Of the band gaps, only the screened hybrid's and G₀W₀'s have that energy too, so a level just beyond another method's edge (a negative depth) can be inside a free sheet's gap. The screened hybrid's depths can be a few tenths of an eV too large, as its gap is mostly wider than G₀W₀'s and lacks spin–orbit coupling. A substrate or a dielectric would narrow the gap, and make donors and acceptors shallower. A carrier spreads over the cell if its mean weight on the outer half of the atoms is over 60% of that on all. A charge that is only such a carrier isn't counted, and a method that doesn't hold a charge has no value for its levels. A defect that is positive at mid-gap acts as a donor, and one that is negative as an acceptor, while a neutral one may still be a deep trap. There two charges are given where a level lies within 0.1 eV, and a neutral defect's spread carrier counts as given up. The screening length is 2π times the in-plane polarisability. One-electron levels are Kohn–Sham eigenvalues above that method's valence band, aligned by the far atoms with no charge correction. They're among the ten bands on either side of the last filled one, less those that spread over the cell. Without spin or spin–orbit coupling each holds two electrons. HSE06's solid reservoirs have r²SCAN+rVV10's cells, which are scaled to its own minimum unless they hold layers, chains or molecules. In a limit that is rich in one of the host's elements, the monolayer sets the other's, and no further compound is considered. A method in which the monolayer is unstable against its elements has no such limits. Heights count from the bent sheet, and nearest atoms are in Å from the defect's middle, with z along the normal. Moments are Hirshfeld's. A small v is a vacancy.", "notes": ["In r²SCAN+rVV10 the level to the charge +2 lies well inside the valence band, and isn't listed.", "In r²SCAN+rVV10 the level to the charge -2 lies well inside the conduction band, and isn't listed."], "host_values": {"lattice_constants_Å": {"HSE06": [3.281], "r²SCAN+rVV10": [3.304], "rev-vdW-DF2": [3.304]}, "bonds_in_HSE06_Å": {"Mo–Se": [2.51]}, "band_gap_eV": {"HSE06": 1.98, "screened hybrid": 2.44, "r²SCAN+rVV10": 1.57, "rev-vdW-DF2": 1.49, "r²SCAN+rVV10 with spin–orbit coupling": 1.46, "G₀W₀ from r²SCAN, on HSE06's structure": 2.18}, "valence_band_from_the_vacuum_eV": {"HSE06": -5.72, "screened hybrid": -5.99, "r²SCAN+rVV10": -5.58, "rev-vdW-DF2": -5.53, "r²SCAN+rVV10 with spin–orbit coupling": -5.48}, "static_screening_length_in_r²SCAN+rVV10_Å": 49.5, "carriers_trapped_by_the_perfect_sheet": {"about": "In the same cells and methods, the sheet with no defect was searched for a pair of holes or of electrons that traps itself, from joined atoms and broken bonds, and in HSE06 for a single carrier, from a few distortions. A positive depth means that they are lower trapped than in the band, and a negative one that the state is metastable. No barrier to trapping was calculated, and none of this was checked against a measurement.", "states": [{"carriers": "an electron", "structure_in_HSE06": "No bond is made or broken. The largest moment is 0.53 μB, on Mo.", "transition": "(0/-1)", "below_the_conduction_band_eV": {"HSE06": -0.29, "screened hybrid": -0.07}}]}, "formation_energy_eV_per_formula_unit": {"HSE06": -2.31, "r²SCAN+rVV10": -2.05, "rev-vdW-DF2": -1.85}}, "formation_energy_when_neutral_eV": {"from α-B": {"HSE06": 2.66, "r²SCAN+rVV10": 2.79, "rev-vdW-DF2": 2.72}}, "energy_released_as_the_free_neutral_atom_joins_the_sheet_eV": {"HSE06": 3.55, "r²SCAN+rVV10": 3.51, "rev-vdW-DF2": 3.47}, "charge_with_the_Fermi_level_at_mid_gap": {"HSE06": "0", "screened hybrid": "0", "r²SCAN+rVV10": "0", "rev-vdW-DF2": "0"}, "charges_stable_within_the_gap": {"HSE06": [1, 0, -1], "screened hybrid": [1, 0, -1]}, "charge_transition_levels": [{"transition": "(+1/0)", "from_the_vacuum_eV": {"HSE06": -5.03, "screened hybrid": -5.03, "r²SCAN+rVV10": -5.04, "rev-vdW-DF2": -5.02, "r²SCAN+rVV10 with spin–orbit coupling": -5.04}, "above_the_valence_band_eV": {"HSE06": 0.69, "screened hybrid": 0.96, "r²SCAN+rVV10": 0.54, "rev-vdW-DF2": 0.51, "r²SCAN+rVV10 with spin–orbit coupling": 0.44}, "below_the_conduction_band_eV": {"HSE06": 1.28, "screened hybrid": 1.48, "r²SCAN+rVV10": 1.03, "rev-vdW-DF2": 0.98, "r²SCAN+rVV10 with spin–orbit coupling": 1.02}}, {"transition": "(0/-1)", "from_the_vacuum_eV": {"HSE06": -4.45, "screened hybrid": -4.41, "r²SCAN+rVV10": -4.43, "rev-vdW-DF2": -4.48, "r²SCAN+rVV10 with spin–orbit coupling": -4.42}, "above_the_valence_band_eV": {"HSE06": 1.28, "screened hybrid": 1.58, "r²SCAN+rVV10": 1.15, "rev-vdW-DF2": 1.05, "r²SCAN+rVV10 with spin–orbit coupling": 1.06}, "below_the_conduction_band_eV": {"HSE06": 0.7, "screened hybrid": 0.86, "r²SCAN+rVV10": 0.42, "rev-vdW-DF2": 0.44, "r²SCAN+rVV10 with spin–orbit coupling": 0.41}}], "agreement_of_the_methods": "HSE06, r²SCAN+rVV10 and rev-vdW-DF2 agree on the sign of the formation energy from the elements, and span 0.13 eV, or 5% of the largest. HSE06, screened hybrid, r²SCAN+rVV10 and rev-vdW-DF2 agree on its charge at mid-gap. From the vacuum, the 4 functionals' (+1/0) levels span 0.02 eV, or 1% of HSE06's gap. From the vacuum, the 4 functionals' (0/-1) levels span 0.07 eV, or 4% of HSE06's gap.", "states": [{"charge": 1, "method": "HSE06", "net_spin_μB": 0, "structure": "One B lies 0.07 Å from the sheet's middle plane, in a hollow, with 3 Mo at 1.97 and 2.19 (×2) Å and 4 Se at 2.27 (×2) and 2.35 (×2) Å.", "Bader_charges_e": ["B -0.02"], "one_electron_levels_in_the_gap_eV": {"HSE06": ["1.48: empty, 65% on Mo, 29% on Se, 6% on B", "1.96: empty, 58% on Mo, 41% on Se"], "r²SCAN+rVV10 with spin–orbit coupling": ["1.00 (×2): empty", "1.42 (×4): empty"]}, "charge_correction_eV": 0.74, "nearest_atoms": ["B 0.00 0.00 0.07", "Mo 1.71 -0.99 0.01", "Mo -0.49 2.13 0.01", "Mo -2.09 -0.64 0.01", "Se 1.29 1.07 1.60", "Se -0.28 -1.65 1.60", "Se 1.29 1.06 -1.58", "Se -0.28 -1.65 -1.58", "Se -2.12 1.22 1.71", "Se -2.11 1.22 -1.69", "Mo 2.96 2.05 0.01", "Mo -0.30 -3.59 0.01"]}, {"charge": 0, "method": "HSE06", "net_spin_μB": 1, "structure": "One B lies in the sheet's middle plane, in a hollow, with 3 Mo at 2.03 and 2.19 (×2) Å and 4 Se at 2.36 Å.", "largest_moments_μB": ["Mo 0.37", "Mo 0.36", "Mo 0.08", "B 0.05"], "Bader_charges_e": ["B +0.01"], "one_electron_levels_in_the_gap_eV": {"HSE06": ["0.50: up, filled, 61% on Mo, 31% on Se, 7% on B", "1.50: down, empty, 64% on Mo, 27% on Se, 8% on B"], "r²SCAN+rVV10 with spin–orbit coupling": ["0.51: filled", "1.02: empty"]}, "nearest_atoms": ["B 0.00 0.00 0.00", "Mo -1.76 -1.01 0.00", "Mo 2.03 -0.83 0.00", "Mo 0.29 2.17 0.00", "Se 0.19 -1.72 -1.59", "Se 0.19 -1.72 1.59", "Se -1.41 1.03 -1.59", "Se -1.41 1.03 1.59", "Se 1.95 1.13 -1.65", "Se 1.95 1.13 1.66", "Mo 0.20 -3.66 0.00", "Mo -3.07 2.01 0.00"]}, {"charge": -1, "method": "HSE06", "net_spin_μB": 0, "structure": "One B lies in the sheet's middle plane, in a hollow, with 3 Mo at 2.14 Å.", "Bader_charges_e": ["B +0.07"], "one_electron_levels_in_the_gap_eV": {"HSE06": ["0.38 (×2): filled, 57% on Mo, 33% on Se, 10% on B"], "r²SCAN+rVV10 with spin–orbit coupling": ["0.34 (×2): filled", "0.45 (×2): filled"]}, "charge_correction_eV": 0.71, "nearest_atoms": ["B 0.00 0.00 0.00", "Mo 1.86 -1.07 0.00", "Mo 0.00 2.14 0.00", "Mo -1.86 -1.07 0.00", "Se 1.64 0.95 1.60", "Se 1.64 0.95 -1.60", "Se 0.00 -1.90 -1.60", "Se -1.65 0.95 1.60", "Se -1.65 0.95 -1.60", "Se 0.00 -1.90 1.60", "Mo 3.30 1.91 0.00", "Mo 0.00 -3.81 0.00", "Mo -3.31 1.91 0.00"]}], "lowest_neutral_shapes_of_the_search": [{"method": "r²SCAN+rVV10, roughly, in the small cell", "above_the_lowest_eV": 0.0, "net_spin_μB": 1, "structure": "One B lies in the sheet's middle plane, in a hollow, with 3 Mo at 2.03 and 2.20 (×2) Å and 4 Se at 2.38 Å."}, {"method": "r²SCAN+rVV10, roughly, in the small cell", "above_the_lowest_eV": 0.02, "net_spin_μB": 1, "structure": "One B lies in the sheet's middle plane, in a hollow, with 3 Mo at 2.07 (×2) and 2.29 Å and 2 Se at 2.24 Å."}, {"method": "r²SCAN+rVV10, roughly, in the small cell", "above_the_lowest_eV": 0.66, "net_spin_μB": 1, "structure": "One B lies 0.62 Å from the sheet's middle plane, in a hollow, with 2 Se at 2.01 and 2.13 Å and 3 Mo at 2.06, 2.23 and 2.47 Å. Of the host's atoms, these have drawn together: Mo–Mo from 3.30 to 2.92 Å. Of the host's atoms, these have drawn apart: Mo–Se from 2.53 to 3.28 Å."}], "run_times": ["r²SCAN+rVV10 single point in our DFT code (48 atoms): 16 s on 4 vCPUs (AMD EPYC).", "r²SCAN+rVV10 rough relaxations of the search, up to eight in turn, in our DFT code, 22 runs (49 atoms): 33 to 2,007 s each on 4 vCPUs (AMD EPYC, Intel Xeon).", "relaxations with a learned potential, and not DFT (49 atoms): 17 s on one shared H100.", "relaxations with the learned potential PET-MAD, and not DFT (49 atoms): 207 s on 16 vCPUs (AMD EPYC).", "r²SCAN+rVV10 single point in our DFT code, 5 runs (108 to 109 atoms): 37 to 98 s each on 16 vCPUs (AMD EPYC, Intel Xeon).", "r²SCAN+rVV10 relaxation in our DFT code, 13 runs (109 atoms): 76 to 1,039 s each on 16 vCPUs (AMD EPYC, Intel Xeon).", "HSE06 single point in our DFT code (108 atoms): 18 s on one H200.", "HSE06 relaxation in our DFT code, 8 runs (109 atoms): 12 to 20 s each on one H200.", "r²SCAN+rVV10 search for a lower electronic state in our DFT code, 4 runs (109 atoms): 229 to 528 s each on 16 vCPUs (AMD EPYC, Intel Xeon).", "HSE06 search for a lower electronic state in our DFT code, 4 runs (109 atoms): 40 to 50 s each on one H200.", "screened hybrid single point in our DFT code (108 atoms): 23 s on one H200.", "screened hybrid single point with a search for a lower electronic state in our DFT code, 3 runs (109 atoms): 38 to 100 s each on one H200.", "rev-vdW-DF2 single point in our DFT code (108 atoms): 30 s on 16 vCPUs (AMD EPYC).", "rev-vdW-DF2 relaxation with a search for a lower electronic state in our DFT code, 3 runs (109 atoms): 50 to 384 s each on 16 vCPUs (AMD EPYC, Intel Xeon).", "r²SCAN+rVV10 spin–orbit single point in our DFT code (108 atoms): 14 s on one H200.", "r²SCAN+rVV10 spin–orbit single point with a search for a lower electronic state in our DFT code, 3 runs (109 atoms): 19 to 40 s each on one H200."]}